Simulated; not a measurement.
{"formula": "RbKCdSn", "space_group": "Amm2", "property": "spin–orbit splittings at the band edges", "method": {"name": "r²SCAN with spin–orbit coupling", "program": "dft", "known_error": "In our tests on 11 semiconductors with no atom heavier than tellurium, r²SCAN's split-off energies were typically 5% under the measured ones (in Carrier and Wei, arXiv:cond-mat/0403409), while its gaps are usually too narrow, and its spin splittings have had only one test against measurement (Sakano et al., arXiv:1205.3005)."}, "notes": ["The bands, and so the gap, were made self-consistent with spin–orbit coupling, with no atom moved.", "Coordinates of k are in the reciprocal axes of the conventional cell."], "caution": "The crystal's structure or ground state is in some doubt; see the notes after the results.", "values": {"r²SCAN_gap_without_the_coupling_eV": 0.25, "r²SCAN_gap_with_the_coupling_eV": 0.25, "valence_top_at": "zone-boundary point k = (0, 1, 0)", "conduction_bottom_at": "Γ", "valence_spin_splitting_meV": 0, "valence_spin_splitting_coefficient_α_eV_Å": "under 0.05", "conduction_spin_splitting_meV": 0, "conduction_spin_splitting_coefficient_α_eV_Å": 0.16}, "structure": {"cell": {"a": 6.593, "b": 11.199, "c": 8.676}, "sites": [["Rb", "4d", 0, 0.171, 0], ["K", "4e", 0.5, 0.1705, 0.288], ["Cd", "4c", 0.2495, 0, 0.6413], ["Sn", "2a", 0, 0, 0.3833], ["Sn", "2b", 0.5, 0, 0.8987]], "relaxed_in": "r²SCAN", "starting_structure": "a calculated one from the Open Quantum Materials Database"}, "ground_state": {"method": "r²SCAN", "program": "dft", "energy_above_hull_meV_per_atom": 5, "magnetic_order": "none"}, "notes_on_the_results": {"notes": ["Without the coupling, neither edge is a threefold level that lies clear of the other bands, so no split-off energy is given.", "Spins at the valence edge: the band's two branches lie within 1 meV of each other. Near the zone-boundary point k = (0, 1, 0) they have no splitting that is linear in k, or one with a coefficient under 0.05 eV Å. The fit gives about 0.021, which is too small to be resolved here.", "Spins at the conduction edge: the band's two branches lie within 1 meV of each other. Near Γ they part by 2αk, with a linear coefficient α of 0.16 eV Å along [1 0 0], 0.05 along [0 1 0], and next to nothing at right angles to both. The spins mix Rashba's pattern with Dresselhaus's. Their component along any one axis makes up at most 89% of their squared length, with each direction of k weighted by its splitting squared. Rashba's pattern makes up 81% of the spins' squared length, with the same weights.", "The remaining notes are on the crystal's structure and ground state.", "In r²SCAN, a gap as narrow as this crystal's is often half the real one, or less."]}, "run_times": {"this_property": ["r²SCAN+SOC single point with band energies (8 atoms, 48 k-points, with a search for the band edges over many further k-points): 34 s on 16 vCPUs (Intel Xeon)."]}}